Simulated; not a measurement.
{"formula": "Mg(OH)2", "space_group": "P-3m1", "property": "the elastic constants, and the bulk, shear and Young's moduli, in a hybrid", "method": {"name": "small strains in a hybrid, starting from the crystal as relaxed in r²SCANh", "program": "dft", "run_in": "r²SCANh", "as_run": ["The DFT code strained the relaxed crystal in r²SCANh. Its stresses are corrected for a coarse k-mesh by runs of r²SCAN."], "by_quantity": ["bulk modulus: r²SCANh, Hill's mean"], "in_general": "The crystal is strained slightly along each independent direction, in the hybrid that relaxed it and its own magnetic order. Each cell's atoms are relaxed on a coarse k-mesh, and r²SCAN's change of stress on a fine one corrects for that, except in a magnetic or correlated insulator, or where a strain nearly closes r²SCAN's gap. The moduli are Hill's means at 0 K. The DFT code relaxes the crystal and each strained cell's atoms, and gives the stresses. Our own scripts combine them and fit the constants."}, "notes": ["The DFT code strained the relaxed crystal in r²SCANh. Its stresses are corrected for a coarse k-mesh by runs of r²SCAN."], "values": {"bulk_modulus_in_GPa": 55, "shear_modulus_in_GPa": 42, "Young's_modulus_in_GPa": 101}, "structure": {"cell": {"a": 3.135, "c": 4.676}, "sites": [["Mg", "1a", 0, 0, 0], ["O", "2d", "1/3", "2/3", 0.2215], ["H", "2d", "1/3", "2/3", 0.4261]], "relaxed_in": "r²SCANh", "starting_structure": "a measured one from the Crystallography Open Database"}, "notes_on_the_results": {"notes": ["Elastic constants in GPa (atoms relaxed under strains of about 1%, x along a and y in the plane of a and b): C₁₁ = 175, C₁₂ = 49.6, C₁₃ = 13.5, C₃₃ = 63.7, C₄₄ = 27.9, C₁₄ = −1.3.", "A polycrystal, by Hill's mean: bulk modulus 54.8 GPa, shear modulus 42.1 GPa, Young's modulus 101 GPa, Poisson's ratio 0.19.", "Held at the hybrid's lattice and not its own, and with its atoms relaxed, r²SCAN gives a bulk modulus of 56.2 GPa and a shear modulus of 42.2 GPa."]}, "run_times": {"this_calculation": ["r²SCAN relaxation in a fixed cell for the elastic constants, 5 runs (5 atoms, 450 k-points): from 5 s (3 steps) to 11 s (4 steps) on 4 vCPUs (AMD EPYC), summing to 46 s.", "r²SCANh relaxation in a fixed cell for the elastic constants, 4 runs (5 atoms, 100 k-points): from 8 s (1 step) to 15 s (2 steps) on 16 vCPUs, summing to 39 s.", "r²SCAN single point for the elastic constants, 8 runs (5 atoms): from 1 s (100 k-points) to 2 s (450 k-points) on 4 vCPUs (AMD EPYC), summing to 12 s.", "Together these used 14 vCPU-minutes."]}}